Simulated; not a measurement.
{"step": "CHCHCHCHCHO* + O* → CHCHCHCCHO* + OH*", "face": "Cu(111)", "about": "Part of a network of reactions for the thermal atomic layer deposition of Cu on itself. The slab was cut from the crystal at rev-vdW-DF2's lattice (a = 3.608 Å), and is 6.2 Å thick, with its lowest 50% of atoms held. In rev-vdW-DF2's tests of this slab with Cl, CO and an adatom, a finer k-mesh than the energies' moved an energy of adsorption by up to 0.02 eV (1.4%), a wider cell (where the site was the same) by 0.03 eV (2.2%), and more held layers by 0.04 eV (3.0%), where the percentages are of those energies' mean size.", "method": "Plane-wave PAW DFT in our DFT code. rev-vdW-DF2 made the structures and vibrations, from starts that learned potentials proposed, and r²SCAN+rVV10, optB88-vdW and RPBE are single points on those structures. optB88-vdW is close kin to rev-vdW-DF2, so their agreement shows little, and RPBE has no dispersion, so it binds large fragments too weakly. A star marks what is adsorbed. Each fragment is alone in its cell on a clean face, where a film that grows is crowded and rough. Energies are electronic, with no zero-point energy unless they say so. The slab is Cu64, with its lowest 32 atoms held, in a cell of 0.90 nm² by 22.5 Å, with a dipole correction. Its k-mesh is 2×2 shifted for structures and 4×4 shifted for energies, which are extrapolated from a Gaussian smearing of 0.2 eV. Each energy had a search for lower electronic states. rev-vdW-DF2's also tested for a magnet, and the other methods have spin only where it found one. Wavenumbers are with the slab held still, so by the reduced mass the stretch of a bond to one of its atoms is too low, by up to about half where that atom is much the lighter. Reactants and products are each at their lowest found, and apart, from runs that aren't among those timed here. Atoms count as bonded within 1.22 times the sum of their covalent radii plus 0.1 Å, and hollows of different stacking aren't told apart.", "search": "The learned potential PET-MAD began 18 scans and 40 guesses with the bonds half made, and refined the lowest, which it also tried at 24 other places. Another learned potential climbed from 32 copies of the lowest tops. DFT tried 4 of the lowest paths, and a lower one may exist. Moves between sites and conformers are taken to be faster than the step. One calculator jumped between all these structures, which is the likely cause of any warning on its trajectory's energy.", "known_errors": ["Against 15 barriers of small molecules on Ru, Rh, Ir and NiAl, derived from measurements (three are those of functionals that match molecular beams, one of them RPBE), the mean absolute error was 0.41 eV (46% of the mean size) in rev-vdW-DF2, 0.50 (55%) in r²SCAN+rVV10, 0.35 (39%) in optB88-vdW and 0.16 (18%) in RPBE. On average rev-vdW-DF2 put the 7 from the gas 0.56 eV (77%) too low, the 5 splittings on the surface 0.29 eV (31%) too low and the 3 recombinations 0.28 eV (22%) too high. In rev-vdW-DF2, 29 differences between them of over 0.2 eV (0.87 on average) were 58% off, and 86% had the right sign. So rev-vdW-DF2 missed our pass mark (0.2 eV and 25%, with differences under 50% off and 85% right in sign). RPBE met it. Trends between faces are barely tested. No measured case had a halogen, a precursor or a large ligand, or was on Mo or a silicide.", "A random 162 steps were searched again on PET-MAD alone, about three times as hard and from another seed. In rev-vdW-DF2 its top was over 0.1 eV lower (about 14% of a typical barrier) in 24, and that much higher in 11. Only 10 of the lower ones were converged saddles that lead to the products, and those were at most 0.5 eV lower.", "As a test of the program alone, VASP made r²SCAN+rVV10 single points on the same structures for 1099 steps of smaller fragments without spin. Its barriers differed from our DFT code's by a mean 0.004 eV (0.6% of their mean size), and by at most 0.03."], "outcome": "The top is a saddle that was converged on DFT's forces, with a negative curvature along its mode. DFT relaxations from its two sides gave the structures before and after it. Those could stop at 0.05 eV/Å, so either may be a shelf and no true minimum.", "top_above_the_reactants_eV": {"rev-vdW-DF2": 0.93, "r²SCAN+rVV10": 1.15, "optB88-vdW": 0.91, "RPBE": 0.75, "range": "0.40 eV, 43% of their mean size (0.24 eV without RPBE)"}, "reaction_energy_eV": {"rev-vdW-DF2": -0.06, "r²SCAN+rVV10": 0.02, "optB88-vdW": -0.08, "RPBE": -0.2, "range": "0.22 eV, of values near zero (0.10 eV without RPBE)", "signs": "too near zero to tell"}, "rates": {"about": "By transition-state theory, at kT/h over the highest in free energy of the top and the two sides, with no tunnelling, diffusion or count of equivalent paths. Where two fragments meet, a constant is per site, and is to be multiplied by both coverages. The adsorbate's atoms vibrate harmonically on a rigid slab, with imaginary modes and those under 50 cm⁻¹ raised to that, which understates the entropy of what is loosely bound.", "°C": [200, 300, 400], "forward": {"rev-vdW-DF2_zero_point_change_to_the_top_eV": -0.15, "rev-vdW-DF2_prefactor_over_the_top_at_300_°C_per_s": "8.9e+12", "log10_rate_constant_per_s": {"rev-vdW-DF2": [4.5, 6.1, 7.1], "r²SCAN+rVV10": [2.1, 4.1, 5.5], "optB88-vdW": [4.7, 6.2, 7.3], "RPBE": [6.5, 7.7, 8.5], "range": [4.4, 3.6, 3.0], "range_without_RPBE": [2.6, 2.1, 1.8]}}, "backward": {"rev-vdW-DF2_zero_point_change_to_the_top_eV": -0.13, "rev-vdW-DF2_prefactor_over_the_top_at_300_°C_per_s": "2.7e+12", "log10_rate_constant_per_s": {"rev-vdW-DF2": [3.3, 4.9, 6.0], "r²SCAN+rVV10": [1.7, 3.6, 4.9], "optB88-vdW": [3.2, 4.8, 6.0], "RPBE": [3.7, 5.3, 6.3], "range": [2.0, 1.7, 1.4], "range_without_RPBE": [1.6, 1.3, 1.1]}}}, "in_rev-vdW-DF2": {"apart": {"CHCHCHCHCHO*": "C to 3 Cu; C to 1 Cu (×2); O to 1 Cu", "O*": "O to 3 Cu", "CHCHCHCCHO*": "C to 3 Cu; C to 2 Cu; O to 1 Cu", "OH*": "O to 3 Cu"}, "along_the_path": {"before": {"eV_against_the_top_on_the_structures_mesh": -0.51, "parting_C7–H8_Å": 1.11, "forming_H8–O12_Å": 2.63, "bonded": "C to 3 Cu; O to 1 Cu; O to 3 Cu"}, "top": {"eV_against_the_top_on_the_structures_mesh": 0.0, "parting_C7–H8_Å": 1.32, "forming_H8–O12_Å": 1.37, "bonded": "C to 3 Cu; C to 1 Cu; O to 1 Cu; O to 3 Cu"}, "after": {"eV_against_the_top_on_the_structures_mesh": -0.93, "parting_C7–H8_Å": 3.33, "forming_H8–O12_Å": 0.97, "bonded": "C to 3 Cu; C to 1 Cu; O to 1 Cu; O to 3 Cu"}}, "at_the_top": {"bonds_to_the_slab_Å": {"C1–Cu(s)": [2.03, 2.06, 2.2], "C7–Cu(s)": [2.07], "O11–Cu(s)": [2.04], "O12–Cu(s)": [1.93, 1.93, 2.07]}, "own_bonds_Å": {"C1–C3": 1.41, "C3–C5": 1.4, "C5–C7": 1.42, "C7–H8": 1.32, "C7–C9": 1.44, "C9–O11": 1.25}, "bader_charge_e": -1.58, "bader_charges_e": {"C1": -0.4, "C3": 0.01, "C5": -0.02, "C7": -0.31, "C9": 0.83, "O11": -1.12, "O12": -1.02}, "work_function_eV": {"clean": 5.02, "with_it": 4.38}, "d_band_centre_of_the_bonded_atoms_when_clean_eV": -2.44, "largest_move_of_a_slab_atom_Å": 0.14, "wavenumbers_cm-1": "1220i 89 90 122 195 211 230 248 307 346 361 364 404 420 534 583 616 719 809 893 916 982 1037 1099 1187 1222 1280 1323 1351 1422 1454 1527 2656 2863 2969 3012", "structure_Å": "C1 0.00 0.00 1.55; H2 -0.03 -1.09 1.82; C3 -0.06 0.68 2.78; H4 -0.10 0.05 3.68; C5 0.06 2.05 3.04; H6 0.30 2.28 4.09; C7 0.04 3.16 2.16; H8 -1.12 3.61 1.72; C9 0.68 4.32 2.73; H10 0.77 4.37 3.84; O11 1.14 5.29 2.09; O12 -2.24 4.24 1.25; Cu(s) 0.06 -1.56 -0.01; Cu(s) -1.22 0.67 0.07; Cu(s) 1.33 0.67 0.12; Cu(s) 0.11 2.90 0.11; Cu(s) 1.37 5.16 0.07; Cu(s) -2.54 2.80 -0.01; Cu(s) -3.76 5.09 0.14; Cu(s) -1.19 5.22 -0.05"}}, "run_times": ["a search for a fragment's poses with the learned potential PET-MAD (75 atoms): 730 s on 16 vCPUs (Intel Xeon).", "a search for a step's saddles with the learned potential PET-MAD (76 atoms): 373 s on 16 vCPUs (AMD EPYC).", "rev-vdW-DF2 search for a saddle and its ends in our DFT code, with the learned potential PET-MAD choosing the steps, 2 runs (76 atoms): 544 to 809 s each on 16 vCPUs (Intel Xeon).", "rev-vdW-DF2 relaxation of a slab in our DFT code (64 atoms): 33 s on 16 vCPUs (AMD EPYC).", "rev-vdW-DF2 single point on a slab in our DFT code, with a search for lower electronic states, 3 runs (64 to 76 atoms): 61 to 339 s each on 16 vCPUs (AMD EPYC, Intel Xeon).", "r²SCAN+rVV10 single point on a slab in our DFT code, with a search for lower electronic states, 2 runs (64 to 76 atoms): 156 to 305 s each on 16 vCPUs (AMD EPYC, Intel Xeon).", "optB88-vdW single point on a slab in our DFT code, with a search for lower electronic states, 2 runs (64 to 76 atoms): 51 to 152 s each on 16 vCPUs (AMD EPYC, Intel Xeon).", "RPBE single point on a slab in our DFT code, with a search for lower electronic states, 2 runs (64 to 76 atoms): 42 to 46 s each on 16 vCPUs (AMD EPYC).", "searches for saddles and their ends with a learned potential, and not DFT (76 atoms): 15 s on one shared H100.", "rev-vdW-DF2 force constants of an adsorbate by finite differences in our DFT code, 2 runs (76 atoms): 427 to 667 s each on 16 vCPUs (AMD EPYC, Intel Xeon)."]}